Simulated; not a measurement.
{"series": "The ions of IrO2Iₙ, in the gas", "what_changes": "the number of I ligands, n", "about": "These values are gathered from the members' own records, and the series may have further members that aren't given here. A pair of members is compared in the methods that have both. The methods disagree on it if two put it in opposite orders, each by more than any stated margin, and it's otherwise too close to tell if one is within that margin. Signs are counted likewise. A percentage is null where the mean size is within the margin. Agreement between methods doesn't show that they're right.", "quantities": [{"quantity": "the vertical ionisation energy, in eV", "methods_and_checks": ["Single points in PySCF, in a triple-zeta basis with diffuse functions (quadruple zeta for CCSD(T)), on ωB97X-D3(BJ) structures, with a shared spin–orbit shift and, unless the value is vertical, zero-point energy. A member may never have been made. The check that follows covers only the members that are marked as within it. On 24 measured vertical ionisation energies of transition metals' compounds (d⁰ and d¹⁰ halides and oxides, metallocenes and two carbonyls), ωB97M-V is off by a mean of 0.22 eV (2.3%), which passes the limit of 5% that was set beforehand, as do its trends."], "members": [{"member": "IrO2", "note": "ωB97M-V is 0.41 eV from CCSD(T) for this value, so the main value is unsure.", "ωB97M-V": 11.0, "PBE0-D3(BJ)": 11.0, "r²SCAN-D4": 11.02, "B2GP-PLYP-D3(BJ)": 10.49, "CCSD(T)": 10.59}, {"member": "IrO2I", "ωB97M-V": 9.81, "PBE0-D3(BJ)": 9.68, "r²SCAN-D4": 9.46, "B2GP-PLYP-D3(BJ)": 9.54, "CCSD(T)": 9.61}, {"member": "IrO2I2", "note": "ωB97M-V is 0.68 eV from CCSD(T) for this value, so the main value is unsure. CCSD(T) is unsure, since its triples move it by 0.63 eV for this value. Its own record has more doubts.", "ωB97M-V": 9.27, "PBE0-D3(BJ)": 9.02, "r²SCAN-D4": 8.7, "B2GP-PLYP-D3(BJ)": 8.08, "CCSD(T)": 8.6}], "agreement": {"margin": 0.05, "all methods": {"on_each_member's_sign": {"agree": 3, "disagree": 0}, "on_each_pair's_order": {"agree": 3, "disagree": 0}}, "PBE0-D3(BJ) against ωB97M-V": {"on_each_member's_sign": {"agree": 3, "disagree": 0}, "on_each_pair's_order": {"agree": 3, "disagree": 0}, "mean_difference": -0.127, "mean_absolute_difference_as_percent_of_the_mean_size": 1.3, "mean_absolute_difference_in_changes_between_members_as_percent_of_their_mean_size": 14.5}, "r²SCAN-D4 against ωB97M-V": {"on_each_member's_sign": {"agree": 3, "disagree": 0}, "on_each_pair's_order": {"agree": 3, "disagree": 0}, "mean_difference": -0.3, "mean_absolute_difference_as_percent_of_the_mean_size": 3.1, "mean_absolute_difference_in_changes_between_members_as_percent_of_their_mean_size": 34.1}, "B2GP-PLYP-D3(BJ) against ωB97M-V": {"on_each_member's_sign": {"agree": 3, "disagree": 0}, "on_each_pair's_order": {"agree": 3, "disagree": 0}, "mean_difference": -0.657, "mean_absolute_difference_as_percent_of_the_mean_size": 6.5, "mean_absolute_difference_in_changes_between_members_as_percent_of_their_mean_size": 53.2}, "CCSD(T) against ωB97M-V": {"on_each_member's_sign": {"agree": 3, "disagree": 0}, "on_each_pair's_order": {"agree": 3, "disagree": 0}, "mean_difference": -0.427, "mean_absolute_difference_as_percent_of_the_mean_size": 4.3, "mean_absolute_difference_in_changes_between_members_as_percent_of_their_mean_size": 27.2}}}, {"quantity": "the adiabatic ionisation energy, in eV", "methods_and_checks": ["Single points in PySCF, in a triple-zeta basis with diffuse functions (quadruple zeta for CCSD(T)), on ωB97X-D3(BJ) structures, with a shared spin–orbit shift and, unless the value is vertical, zero-point energy. A member may never have been made. Each ion has the lowest form that any start reached. Other isomers weren't searched for, and may lie lower. The check that follows covers only the members that are marked as within it. On 23 measured adiabatic ionisation energies of transition metals' compounds (small oxides, carbonyls, Cp compounds and three monofluorides), ωB97M-V is off by a mean of 0.22 eV (2.9%), which passes the limit of 5% that was set beforehand, as do its trends."], "members": [{"member": "IrO2", "ωB97M-V": 10.64, "PBE0-D3(BJ)": 10.57, "r²SCAN-D4": 10.39, "B2GP-PLYP-D3(BJ)": 10.21, "CCSD(T)": 10.35}, {"member": "IrO2I", "ωB97M-V": 9.79, "PBE0-D3(BJ)": 9.63, "r²SCAN-D4": 9.42, "B2GP-PLYP-D3(BJ)": 9.54, "CCSD(T)": 9.63}, {"member": "IrO2I2", "note": "IrO2I2⁺ has 1 stretched or broken Ir–I bond (4.00 Å) and 1 new I–I contact at a bonding distance (2.63 Å). So this value isn't comparable with an intact ion's. In r²SCAN-D4 the adiabatic ionisation energy is above the vertical one, by up to 0.10 eV in electronic energy, which a method's own lowest structures and states couldn't give. These are single points on ωB97X-D3(BJ)'s, so at least one of the two values is poor there. In the reference determinant of B2GP-PLYP-D3(BJ), IrO2I2 is a mixture of spins (⟨S²⟩ is 1.01, against 0.75 for a pure doublet), which makes B2GP-PLYP-D3(BJ) less sure.", "ωB97M-V": 8.71, "PBE0-D3(BJ)": 8.81, "r²SCAN-D4": 8.93, "B2GP-PLYP-D3(BJ)": 8.31, "CCSD(T)": 8.47}], "agreement": {"margin": 0.05, "all methods": {"on_each_member's_sign": {"agree": 3, "disagree": 0}, "on_each_pair's_order": {"agree": 3, "disagree": 0}}, "PBE0-D3(BJ) against ωB97M-V": {"on_each_member's_sign": {"agree": 3, "disagree": 0}, "on_each_pair's_order": {"agree": 3, "disagree": 0}, "mean_difference": -0.0433, "mean_absolute_difference_as_percent_of_the_mean_size": 1.1, "mean_absolute_difference_in_changes_between_members_as_percent_of_their_mean_size": 13.5}, "r²SCAN-D4 against ωB97M-V": {"on_each_member's_sign": {"agree": 3, "disagree": 0}, "on_each_pair's_order": {"agree": 3, "disagree": 0}, "mean_difference": -0.133, "mean_absolute_difference_as_percent_of_the_mean_size": 2.9, "mean_absolute_difference_in_changes_between_members_as_percent_of_their_mean_size": 30.6}, "B2GP-PLYP-D3(BJ) against ωB97M-V": {"on_each_member's_sign": {"agree": 3, "disagree": 0}, "on_each_pair's_order": {"agree": 3, "disagree": 0}, "mean_difference": -0.36, "mean_absolute_difference_as_percent_of_the_mean_size": 3.7, "mean_absolute_difference_in_changes_between_members_as_percent_of_their_mean_size": 9.3}, "CCSD(T) against ωB97M-V": {"on_each_member's_sign": {"agree": 3, "disagree": 0}, "on_each_pair's_order": {"agree": 3, "disagree": 0}, "mean_difference": -0.23, "mean_absolute_difference_as_percent_of_the_mean_size": 2.4, "mean_absolute_difference_in_changes_between_members_as_percent_of_their_mean_size": 6.7}}}, {"quantity": "the adiabatic electron affinity, in eV", "methods_and_checks": ["Single points in PySCF, in a triple-zeta basis with diffuse functions (quadruple zeta for CCSD(T)), on ωB97X-D3(BJ) structures, with a shared spin–orbit shift and, unless the value is vertical, zero-point energy. A member may never have been made. Each ion has the lowest form that any start reached. Other isomers weren't searched for, and may lie lower. The check that follows covers only the members that are marked as within it. On 36 measured adiabatic electron affinities of transition metals' compounds (mostly oxides and carbonyls, with only two halides), ωB97M-V is off by a mean of 0.20 eV (9.8%), which passes the limit of 12% that was set beforehand, as do its trends."], "members": [{"member": "IrO2", "ωB97M-V": 3.5, "PBE0-D3(BJ)": 3.46, "r²SCAN-D4": 3.51, "B2GP-PLYP-D3(BJ)": 3.44, "CCSD(T)": 3.59}, {"member": "IrO2I", "ωB97M-V": 2.69, "PBE0-D3(BJ)": 2.58, "r²SCAN-D4": 2.47, "B2GP-PLYP-D3(BJ)": 2.29, "CCSD(T)": 2.42}, {"member": "IrO2I2", "note": "In the reference determinant of B2GP-PLYP-D3(BJ), IrO2I2 is a mixture of spins (⟨S²⟩ is 1.01, against 0.75 for a pure doublet), which makes B2GP-PLYP-D3(BJ) less sure.", "ωB97M-V": 4.06, "PBE0-D3(BJ)": 3.86, "r²SCAN-D4": 3.74, "B2GP-PLYP-D3(BJ)": 4.47, "CCSD(T)": 4.36}], "agreement": {"margin": 0.05, "all methods": {"on_each_member's_sign": {"agree": 3, "disagree": 0}, "on_each_pair's_order": {"agree": 3, "disagree": 0}}, "PBE0-D3(BJ) against ωB97M-V": {"on_each_member's_sign": {"agree": 3, "disagree": 0}, "on_each_pair's_order": {"agree": 3, "disagree": 0}, "mean_difference": -0.117, "mean_absolute_difference_as_percent_of_the_mean_size": 3.4, "mean_absolute_difference_in_changes_between_members_as_percent_of_their_mean_size": 11.7}, "r²SCAN-D4 against ωB97M-V": {"on_each_member's_sign": {"agree": 3, "disagree": 0}, "on_each_pair's_order": {"agree": 3, "disagree": 0}, "mean_difference": -0.177, "mean_absolute_difference_as_percent_of_the_mean_size": 5.4, "mean_absolute_difference_in_changes_between_members_as_percent_of_their_mean_size": 24.1}, "B2GP-PLYP-D3(BJ) against ωB97M-V": {"on_each_member's_sign": {"agree": 3, "disagree": 0}, "on_each_pair's_order": {"agree": 3, "disagree": 0}, "mean_difference": -0.0167, "mean_absolute_difference_as_percent_of_the_mean_size": 8.5, "mean_absolute_difference_in_changes_between_members_as_percent_of_their_mean_size": 59.1}, "CCSD(T) against ωB97M-V": {"on_each_member's_sign": {"agree": 3, "disagree": 0}, "on_each_pair's_order": {"agree": 3, "disagree": 0}, "mean_difference": 0.04, "mean_absolute_difference_as_percent_of_the_mean_size": 6.4, "mean_absolute_difference_in_changes_between_members_as_percent_of_their_mean_size": 41.6}}}, {"quantity": "the peak of the total cross section for ionisation by electrons, in Å²", "methods_and_checks": ["The binary-encounter-Bethe (BEB) model, on PySCF's Hartree–Fock orbitals with its threshold moved to DFT's ionisation energy, or on G₀W₀'s levels from ωB97X-D3(BJ). Both have core potentials beyond Ne. On 1 measured peak cross section of a transition metal's compound, BEB on Hartree–Fock's levels is off by 0.30 Å² (2.0%), but that is too few to judge."], "members": [{"member": "IrO2", "BEB on Hartree–Fock's levels": 7.16, "BEB on G₀W₀'s levels": 8.47}, {"member": "IrO2I", "BEB on Hartree–Fock's levels": 11.1, "BEB on G₀W₀'s levels": 13.0}, {"member": "IrO2I2", "note": "In the reference determinant of B2GP-PLYP-D3(BJ), IrO2I2 is a mixture of spins (⟨S²⟩ is 1.01, against 0.75 for a pure doublet), which makes B2GP-PLYP-D3(BJ) less sure.", "BEB on Hartree–Fock's levels": 16.1, "BEB on G₀W₀'s levels": 18.4}], "agreement": {"BEB on G₀W₀'s levels against BEB on Hartree–Fock's levels": {"on_each_member's_sign": {"agree": 3, "disagree": 0}, "on_each_pair's_order": {"agree": 3, "disagree": 0}, "mean_difference": 1.84, "mean_absolute_difference_as_percent_of_the_mean_size": 16.0, "mean_absolute_difference_in_changes_between_members_as_percent_of_their_mean_size": 11.1}}}, {"quantity": "the mean static electronic polarisability, in Å³", "methods_and_checks": ["ωB97M-V without its VV10 term, in PySCF, with all electrons in x2c-TZVPPall and diffuse functions. The polarisability is the electronic part alone, from the dipole in small static fields. The check that follows covers only the members that are marked as within it. On 16 measured polarisabilities (of hydrides, halides, three metallocenes and OsO4), ωB97M-V is off by a mean of 0.31 Å³ (3.6%), which passes the limit of 6% that was set beforehand, as do its trends."], "members": [{"member": "IrO2", "ωB97M-V": 6.06}, {"member": "IrO2I", "ωB97M-V": 11.3}, {"member": "IrO2I2", "note": "In the reference determinant of B2GP-PLYP-D3(BJ), IrO2I2 is a mixture of spins (⟨S²⟩ is 1.01, against 0.75 for a pure doublet), which makes B2GP-PLYP-D3(BJ) less sure.", "ωB97M-V": 17.0}]}]}